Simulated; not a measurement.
{"formula": "Sr4BiSbO", "space_group": "I4mm", "property": "Seebeck coefficient against doping and temperature", "of": {"carriers": "holes"}, "method": {"name": "Boltzmann equation at a constant relaxation time, on HSE06's bands with spin–orbit coupling, as our own script fitted them to its levels and r²SCAN's", "program": "The DFT code and BoltzTraP2 26.3.1", "known_error": "In our tests on 16 doped crystals with gaps under 1 eV in r²SCAN, it missed 66 measured coefficients by 20 μV/K in the median, and nine in ten by under 70. Our checks add no k-points between the lines that a note describes, so a value can occasionally be off by several times what they show, above all where many bands cross near an edge, as in a supercell."}, "notes": ["Each mass is that of one parabolic band with as many holes and the same conductivity or Seebeck coefficient.", "The values without an axis are for grains of all orientations side by side.", "While one sign of carrier conducts, the coefficient depends on how the relaxation time changes with energy, and not on its length. The second set of values has scattering in proportion to the density of states, which in doped crystals missed measurements by more, nearly always falling short, and sometimes had the wrong sign.", "Doping only moves the Fermi level in the static crystal's bands, which is crude at 10²¹ per cm³. Phonon drag and polarons are left out, and whether the crystal can be so doped or so heated isn't calculated.", "The remaining notes are on the crystal's structure and ground state.", "Without spin–orbit coupling, the gap in r²SCAN+rVV10 of a compound of Pb, Bi or Po can be far wider than the real one, as it is in PbTe and Bi₂Te₃.", "With spin–orbit coupling a gap in r²SCAN+rVV10 is usually too narrow, so it needn't be nearer the real one than the gap without."], "values": {"net_doping_per_cm3": [1e+18, 1e+19, 1e+20, 1e+21], "seebeck_coefficient_microvolt_per_K": {"300 K": [386, 203, 80, 20], "600 K": [502, 308, 142, 39], "900 K": [565, 371, 189, 60]}, "seebeck_coefficient_with_scattering_by_density_of_states_microvolt_per_K": {"300 K": [315, 133, 33, -3], "600 K": [419, 227, 75, -6], "900 K": [480, 289, 115, -2]}, "seebeck_coefficient_by_axis_microvolt_per_K": {"a": {"300 K": [385, 202, 78, 20], "600 K": [499, 305, 138, 40], "900 K": [561, 367, 185, 61]}, "c": {"300 K": [396, 215, 123, 20], "600 K": [549, 357, 191, 38], "900 K": [612, 419, 230, 54]}}, "conductivity_over_relaxation_time_1e18_per_ohm_m_s": {"300 K": [0.087, 0.82, 6.4, 34], "600 K": [0.07, 0.68, 5.9, 33], "900 K": [0.059, 0.58, 5.2, 31]}, "conductivity_over_relaxation_time_by_axis_1e18_per_ohm_m_s": {"a": {"300 K": [0.12, 1.2, 9.0, 45], "600 K": [0.098, 0.96, 8.1, 43], "900 K": [0.081, 0.8, 7.1, 41]}, "c": {"300 K": [0.013, 0.12, 1.2, 14], "600 K": [0.013, 0.13, 1.4, 13], "900 K": [0.014, 0.14, 1.4, 12]}}, "undoped_seebeck_coefficient_microvolt_per_K": {"600 K": -145, "900 K": -122}, "undoped_seebeck_coefficient_with_scattering_by_density_of_states_microvolt_per_K": {"600 K": -477, "900 K": -353}, "undoped_seebeck_coefficient_by_axis_microvolt_per_K": {"a": {"600 K": -117, "900 K": -107}, "c": {"600 K": -439, "900 K": -256}}, "undoped_conductivity_over_relaxation_time_1e18_per_ohm_m_s": {"600 K": 6.5e-05, "900 K": 0.0044}, "undoped_conductivity_over_relaxation_time_by_axis_1e18_per_ohm_m_s": {"a": {"600 K": 8.9e-05, "900 K": 0.0059}, "c": {"600 K": 1.7e-05, "900 K": 0.0013}}, "undoped_carriers_of_each_sign_per_cm3": {"600 K": 390000000000000.0, "900 K": 3.1e+16}, "fermi_level_below_the_valence_band_top_eV": {"300 K": [-0.05, 0.02, 0.14, 0.45], "600 K": [-0.17, -0.04, 0.11, 0.44], "900 K": [-0.31, -0.13, 0.07, 0.42]}, "conductivity_mass_in_electron_masses": {"300 K": [0.32, 0.34, 0.44, 0.82], "600 K": [0.4, 0.41, 0.48, 0.85], "900 K": [0.48, 0.49, 0.54, 0.91]}, "seebeck_mass_in_electron_masses": {"300 K": [0.43, 0.46, 0.6, 0.66], "600 K": [0.53, 0.54, 0.61, 0.66], "900 K": [0.59, 0.6, 0.63, 0.68]}, "highest_power_factor_over_relaxation_time_1e10_W_per_m_K2_s": {"300 K": 4.2, "600 K": 12, "900 K": 20}, "doping_at_that_power_factor_per_cm3": {"300 K": 6e+19, "600 K": 1e+20, "900 K": 2e+20}, "seebeck_coefficient_at_that_power_factor_microvolt_per_K": {"300 K": 99, "600 K": 135, "900 K": 153}, "with_a_coefficient_of_at_least_100_microvolt_per_K": {"highest_power_factor_over_relaxation_time_1e10_W_per_m_K2_s": {"300 K": 4.2}, "doping_at_that_power_factor_per_cm3": {"300 K": 6e+19}, "seebeck_coefficient_at_that_power_factor_microvolt_per_K": {"300 K": 101}}, "gap_of_these_bands_eV": 1.11}, "structure": {"cell": {"a": 4.967, "c": 17.503}, "sites": [["Sr", "2a", 0, 0, 0], ["Sr", "2a", 0, 0, 0.3391], ["Sr", "4b", 0, 0.5, 0.1612], ["Bi", "2a", 0, 0, 0.8021], ["Sb", "2a", 0, 0, 0.5263], ["O", "2a", 0, 0, 0.1493]], "relaxed_in": "r²SCAN+rVV10", "starting_structure": "a calculated one, made by putting other elements into a structure from the Materials Project or the Crystallography Open Database and relaxing it with the learned potential PET-OMat"}, "ground_state": {"method": "r²SCAN+rVV10", "program": "dft", "energy_above_hull_meV_per_atom": 0, "magnetic_order": "none"}, "notes_on_the_results": {"notes": ["The bands are r²SCAN's, corrected by a fit to HSE06's own levels at 47 k-points. Near the edges the fit misses a point that is left out of it by about 4 meV, on average.", "The bands have a gap of 1.11 eV, against a gap of 0.96 eV in r²SCAN with spin–orbit coupling.", "Within 0.3 eV of their top, the valence bands have maxima at Γ (one valley) and at Γ (one valley, 0.14 eV lower).", "The sums count the calculated bands' states within 1.2 eV of the band edges, with BoltzTraP2's limit on the Fermi function's argument (fd._FD_XMAX) set to 60. For the second set, our script finds the mean squared velocity at each energy in bins of 0.005 meV, on up to eight randomly shifted k-meshes.", "BoltzTraP2 interpolated the bands from 204 k-points that symmetry leaves distinct, and misses further points near the edges by about 1 meV. The crystal's lattice planes lie up to 8.8 Å apart, so each k-point near a band edge was put on a line of 12 across the zone, at right angles to those planes. As a check, the sums were repeated with lines of half as many, and with a Fourier series that is smoother from one line to the next, each time with other random shifts. That changes the given tables of Seebeck coefficients and conductivities by 1% or less, with a coefficient's size taken as at least 86 μV/K and at most 500.", "The undoped values hang on the gap, and the coefficient above all on the assumption that electrons and holes have the same relaxation time. At 600 and 900 K they hold only for a perfect crystal, since a real one's defects can outnumber so few carriers. At 300 K so few carriers cross the gap that they aren't given.", "The highest power factor is sought among the dopings of 10¹⁷ to 10²¹ per cm³ that give the coefficient the carriers' own sign, and leave the Fermi level within 0.5 eV of the gap. At 300 K its coefficient is under 100 μV/K in size, so the carriers' own conduction of heat would leave a poor thermoelectric."]}, "run_times": {"this_property": ["r²SCAN single point, 2 runs (7 atoms): 8 s (75 k-points) and 18 s (243 k-points) on 4 vCPUs (AMD EPYC).", "r²SCAN single point with band energies, 4 runs (7 atoms, 75 k-points): from 7 s (bands at 6 k-points) to 19 s (bands at 50 k-points) on 4 vCPUs, summing to 55 s.", "r²SCAN+SOC single point with band energies, 3 runs (7 atoms, 75 k-points): from 12 s (bands at 30 k-points) to 28 s (bands at 43 k-points) on 16 vCPUs (Intel Xeon), summing to 61 s.", "r²SCAN+SOC single point with band energies, 2 runs (7 atoms, 75 k-points): 25 s (bands at 3 k-points) and 39 s (bands at 6 k-points) on 4 vCPUs (Intel Xeon).", "Gaussian-process model of a hybrid's correction to the bands, 3 runs: 1 to 2 s each on 4 vCPUs (AMD EPYC), summing to 4 s.", "HSE06+SOC single point with band energies, 2 runs (7 atoms, 25 k-points, light settings): 1.7 min (bands at 18 k-points) and 5.8 min (bands at 23 k-points) on 16 vCPUs (Intel Xeon).", "r²SCAN+SOC single point with band energies (7 atoms, 75 k-points, bands at 114 k-points): 1.8 min on 16 vCPUs (Intel Xeon).", "BoltzTraP2, band interpolation and Boltzmann transport, 3 runs (7 atoms, 18 bands): from 20 s to 37 s (both of those: 204 irreducible k-points) on 4 vCPUs (Intel Xeon), summing to 89 s.", "BoltzTraP2, band interpolation and search for valleys (7 atoms, 18 bands, 96 irreducible k-points): 8 s on 4 vCPUs (Intel Xeon).", "Together these used 3.0 vCPU-hours."]}}